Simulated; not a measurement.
{"formula": "AgAl0.625Ga0.375Se2", "space_group": "I-42d", "property": "random alloy", "of": {"alloy": "AgAl1-xGaxSe2", "x": 0.375}, "method": {"name": "r²SCAN on a special quasirandom cell of 96 atoms, at 0 K and without the entropy of mixing; the gap is HSE06's without spin–orbit coupling, self-consistent on one k-point, plus what a dense mesh adds in the end members, and with degenerate band edges averaged", "program": "The DFT code, and icet 4.0 for the arrangement", "known_error": "In our tests on 14 alloys of tetrahedral semiconductors, the gap (with spin–orbit coupling, where that was calculated) was on average 0.2 eV narrower than the measured one (mostly at low temperature); outside the nitrides the bowing was on average 0.1 eV off, and usually too small; and six alloys' interaction parameters lay on average 0.03 eV from those fitted to phase diagrams, usually above."}, "notes": ["The gap with spin–orbit coupling is HSE06's, less the 0.03 eV that the coupling takes from the end members' gaps in r²SCAN, in proportion.", "The distances are means over each shared site's 4 nearest atoms.", "The formation energy is relative to fcc Ag, fcc Al, α-Ga and trigonal Se."], "values": {"band_gap_eV": 1.92, "band_gap_with_spin_orbit_eV": 1.89, "gap_type": "direct", "valence_top_at": "Γ", "conduction_bottom_at": "Γ", "bowing_at_this_x_eV": 0.2, "end_members_gaps_in_this_structure_eV": {"AgAlSe2": 2.31, "AgGaSe2": 1.4}, "mixing_energy_meV_per_atom": 0.8, "interaction_parameter_eV_per_shared_site": 0.013, "formation_energy_eV_per_atom": -0.665, "density_g_per_cm3": 5.19, "volume_Å3_per_atom": 24.71, "volume_above_vegards_law_percent": 0.0, "mean_nearest_neighbour_distances_Å": {"Al–Se": 2.4, "Ga–Se": 2.42}}, "structure": {"cell": {"a": 6.008, "c": 10.951}, "sites": [["Ag", "4a", 0, 0, 0], [{"Al": 0.625, "Ga": 0.375}, "4b", 0, 0, 0.5], ["Se", "8d", 0.2855, 0.25, 0.125]], "relaxed_in": "r²SCAN", "starting_structure": "one between the relaxed AgAlSe2 and AgGaSe2, both begun in the structure of AgAlSe2, which is a measured one from the Crystallography Open Database"}, "ground_state": {"method": "r²SCAN", "program": "dft", "energy_above_hull_meV_per_atom": 1}, "notes_on_the_results": {"notes": ["The structure is the supercell's average, in AgAlSe2's symmetry, and the atoms lie up to 0.04 Å from its sites. A learned potential took the relaxation's first steps, and DFT finished it."]}, "run_times": {"this_property": ["r²SCAN single point, 2 runs (8 atoms): 7 s (200 k-points) and 8 s (75 k-points, spin-polarised) on 4 vCPUs (AMD EPYC).", "r²SCAN relaxation (8 atoms, 75 k-points, 3 steps): 5 s on 4 vCPUs (AMD EPYC).", "r²SCAN single point with band energies, 2 runs (8 atoms, 75 k-points): 4 s (bands at 3 k-points) and 8 s (bands at 49 k-points) on 4 vCPUs (AMD EPYC).", "The learned potential PET-MAD, first guess at the structure, which DFT may not use (8 atoms): 13 s on 4 vCPUs (Intel Xeon).", "r²SCAN single point, 5 runs (8 atoms): from 11 s (200 k-points) to 21 s (96 k-points) on 4 vCPUs (AMD EPYC), summing to 77 s.", "r²SCAN relaxation (8 atoms, 5×5×5 k-mesh, 4 steps): 15 s on 4 vCPUs (AMD EPYC).", "r²SCAN relaxation (96 atoms, 2×2×2 k-mesh, 4 steps): 1.9 min on 16 vCPUs (AMD EPYC).", "r²SCAN single point with band energies, 4 runs (8 atoms): from 9 s (12 k-points, bands at 4 k-points) to 21 s (5×5×5 k-mesh, bands at 70 k-points) on 4 vCPUs (AMD EPYC), summing to 50 s.", "r²SCAN single point with band energies (96 atoms, 1 k-point, bands at 5 k-points): 70 s on 16 vCPUs (AMD EPYC).", "The learned potential PET-MAD, relaxations of the shaken end members, with the choice of their supercell (96 atoms): 47 s on 4 vCPUs (AMD EPYC).", "HSE06 single point with band energies, 4 runs (8 atoms, bands at 4 k-points): from 21 s (12 k-points) to 28 s (75 k-points) on 16 vCPUs (AMD EPYC), summing to 93 s.", "icet and the learned potential PET-MAD, search for a special quasirandom structure, and its relaxation to start DFT from (96 atoms): 33 s on 4 vCPUs (AMD EPYC).", "r²SCAN+SOC single point with band energies, 2 runs (8 atoms, 12 k-points, bands at 4 k-points): 22 to 23 s each on 4 vCPUs (AMD EPYC).", "HSE06 single point with unfolded bands (96 atoms, 1 k-point, bands at 2 k-points): 27 min on 32 vCPUs (AMD EPYC).", "Together these used 16 vCPU-hours.", "Its runs, timed or not, include those on its pure end members."]}}